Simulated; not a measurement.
{"material": "amorphous Lu₂Ti₂O₇ on GaN", "family": "amorphous insulators on GaN and silicon carbide", "design": {"channel": "GaN", "host": "Lu", "guest": "Ti", "share": 0.5, "nitrogen": 0}, "what": "band alignment of amorphous Lu₂Ti₂O₇ on GaN(0001)", "method": "The line-up is the mean of 10 stacks in r²SCAN, and the insulator's edges are the median of 6 vibrating cells in dielectric-dependent PBE0. All were quenched with the learned potential PET-MAD. The channel's edges are HSE06's, with spin–orbit coupling. The code is our DFT code, but for the channel's lattice and spin–orbit shift and the permittivity, which are VASP's. The interfaces are abrupt, with no interlayer. A stack has a gap if r²SCAN gives it over 0.3 eV at its one k-point. The others are averaged in, and the barriers are unsound if they are the majority. The optical permittivity is from r²SCAN in VASP.", "check_against_measurements": {"summary": "Barriers for holes were compared with 18 photoemission values from three groups, mostly of simple oxides on GaN. A change of insulator within one group's values was 0.63 eV off, against 1.03 eV for predicting no change, but among the metal oxides alone it was hardly better than predicting no change. Barriers for electrons failed the same check (1.6 eV off, no better than no change), and oxynitrides, the interface's own dipole and the other properties are unchecked.", "properties": {"barrier for holes": {"bar": "missed, with an error in a change of 0.63 eV, where 0.5 was allowed and predicting no change gives 1.03", "least_change_taken_as_resolved": "0.65 eV"}}, "failed": {"barrier for electrons": "an error in a change of 1.63 eV, against a bar of 0.50 and 1.60 for predicting no change"}}, "known_limit": "Against 12 measured cases on GaN and SiC, ten of this method's conduction edges were within about 0.8 eV, as often high as low. MgO's was about 3 eV too low, and that of an oxide of Al and Ti 1.5 eV too high. So a change in the barrier for electrons between insulators was no better than predicting none.", "caveats": ["By our own rule, a cell is partly crystallised if its cations' strongest Bragg peak is over half a perfect crystal's. Glassy ones have 0.15 to 0.4 of it, and some lie between.", "The hybrid's gaps of these glasses can miss those of real films by about 2 eV either way. Silica's is 9.9 eV against a measured 8.9 (Afanas'ev and Stesmans, 2000), and MgO's barriers on GaN are 2.3 eV for holes and 0.1 for electrons, against a measured 1.2 and 2.8 (Supardan and colleagues, 2019)."], "against_photoemission": "This very pair wasn't compared. In the check's TiO₂ on GaN, the insulator's conduction edge over the channel's valence edge is 0.53 eV above one group's measured value, and the barrier for holes is 0.34 eV above one group's measured value. This design may miss by another amount.", "percent_of_stacks_with_a_gap": 100.0, "channel_gap_ev": 3.154, "values": {"electron_barrier_ev": 1.022, "hole_barrier_ev": 0.97, "insulator_gap_ev": 5.146, "density_g_cm3": 6.526, "optical_permittivity": 4.259}, "standard_errors_of_sampling": {"electron_barrier_ev": 0.097, "hole_barrier_ev": 0.1, "insulator_gap_ev": 0.097, "density_g_cm3": 0.056, "optical_permittivity": 0.048}, "partly_crystallised_but_counted_with_the_rest": {"stacks": "0 of 10", "cells_of_the_glass": "0 of 6"}, "definitions": "The barrier for holes is the channel's valence edge less the insulator's, and that for electrons is the insulator's conduction edge less the channel's. By our own rule, the glass's valence edge passes over one filled level for every 20 anions, which in oxides usually puts it 0.2 to 0.7 eV under the highest, and with nitrogen can put it further. Its conduction edge passes over up to as many empty levels that are spread over fewer than ten atoms.", "run_times": ["r²SCAN and HSE06 on the channel's crystal in our DFT code (4 atoms): 11 s on 16 vCPUs (Intel Xeon).", "melt, quench and vibrations of the glass with PET-MAD, 6 runs (99 atoms): 844 to 4,492 s each on 4 vCPUs (AMD EPYC, Intel Xeon).", "r²SCAN relaxation of the glass in our DFT code, 6 runs (99 atoms): 146 to 550 s each on 16 vCPUs (AMD EPYC, Intel Xeon).", "levels of the glass in our DFT code, once with HSE06 and twice with dielectric-dependent PBE0, 6 runs (99 atoms): 419 to 1,345 s each on 16 vCPUs (AMD EPYC, Intel Xeon).", "melt and quench of the insulator on the channel with PET-MAD, 10 runs (287 atoms): 708 to 1,619 s each on 16 vCPUs (AMD EPYC, Intel Xeon).", "r²SCAN relaxation of the stack in our DFT code, 10 runs (377 atoms): 442 to 750 s each on 16 vCPUs (AMD EPYC, Intel Xeon)."]}